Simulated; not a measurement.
{"step": "Al(CH3)3* → Al(CH3)2* + CH3*", "covered_by": "Cl*, 8 in the cell, or 7.8 a nm²", "face": "IrAl(110)", "about": "Part of a network of reactions for the thermal atomic layer deposition of IrAl on itself. The slab was cut from the crystal at rev-vdW-DF2's lattice (a = 3.006 Å), and is 6.5 Å thick, with its lowest 50% of atoms held and Al and Ir outermost. In rev-vdW-DF2 it had the lowest surface energy, by only 1 to 3%, of 8 endings of 5 low-index faces that aren't polar, each in its smallest cell, at chemical potentials midway between those of the film's equilibria with its two neighbouring solids. In rev-vdW-DF2's tests of this slab with Cl, CO and an adatom, a finer k-mesh than the energies' moved an energy of adsorption by up to 0.04 eV (2.2%), a wider cell (where the site was the same) by 0.02 eV (1.0%), and more held layers by 0.08 eV (4.1%), where the percentages are of those energies' mean size.", "method": "Plane-wave PAW DFT in our DFT code. rev-vdW-DF2 made the structures and vibrations, from starts that learned potentials proposed, and r²SCAN+rVV10, optB88-vdW and RPBE are single points on those structures. optB88-vdW is close kin to rev-vdW-DF2, so their agreement shows little. RPBE has no dispersion, so it binds large fragments too weakly, to the slab and to each other. A star marks what is adsorbed. Energies are electronic, with no zero-point energy unless they say so. PET-MAD ran with D3 dispersion. The slab is Al32Ir32, with its lowest 32 atoms held, in a cell of 1.02 nm² by 25 Å, with a dipole correction. Its k-mesh is 2×2 shifted for structures and 3×3 for energies, which are extrapolated from a Gaussian smearing of 0.2 eV. Each energy had a search for lower electronic states. rev-vdW-DF2's also tested for a magnet, and the other methods have spin only where it found one. In a bond or a structure the slab's atoms are marked (s) and the layer's (l), and z is from the slab's highest atom under the layer alone. Atoms count as bonded within 1.22 times the sum of their covalent radii plus 0.1 Å, and hollows of different stacking aren't told apart. Wavenumbers are with the slab held still, so by the reduced mass the stretch of a bond to one of its atoms is too low, by up to about half where that atom is much the lighter. The layer is held still too, so the stretch of a heavy atom's bond to one of its light atoms can be several times too low. The layer's copies are spectators, and whatever the equation names is added to them. Every structure has that same count, which stay whole on the slab but are arranged anew, and its energy is taken against the layer alone, as its own search arranged it, which needn't be the lowest way. What is added can squeeze the spectators into the rest of a small cell, which can cost more than on a wide face at this coverage. Only a metal atom that is added, bare or in a complex, may bond to spectators, and not if one of its ligands is their like. Any other bond to one counts as another species, and so as another step. Whether such a layer would form, or last at a process's temperature, isn't tested here. Each reactant and product is at its lowest found, in a cell of its own with the whole layer. But Al(CH3)3* was sought by landing the free molecule, so a lower form may lie behind a barrier. A path may pass through such a form, and the values still count from the given one.", "the_layer_alone_in_rev-vdW-DF2": {"copies_by_their_bonds": {"Cl to 2 Al and 1 Ir": 8}}, "search": "The learned potential PET-MAD began 18 scans and 40 guesses with the bonds half made, tried tops in 64 further arrangements of the spectators, and refined the lowest. DFT tried 2 of its lowest paths, and a lower one may exist. Moves between sites, of the spectators too, are taken to be faster than the step.", "known_errors": ["Against 15 barriers of small molecules on Ru, Rh, Ir and NiAl, derived from measurements (three are those of functionals that match molecular beams, one of them RPBE), the mean absolute error was 0.41 eV (46% of the mean size) in rev-vdW-DF2, 0.50 (55%) in r²SCAN+rVV10, 0.35 (39%) in optB88-vdW and 0.16 (18%) in RPBE. On average rev-vdW-DF2 put the 7 from the gas 0.56 eV (77%) too low, the 5 splittings on the surface 0.29 eV (31%) too low and the 3 recombinations 0.28 eV (22%) too high. In rev-vdW-DF2, 29 differences between them of over 0.2 eV (0.87 on average) were 58% off, and 86% had the right sign. So rev-vdW-DF2 missed our pass mark (0.2 eV and 25%, with differences under 50% off and 85% right in sign). RPBE met it. Trends between faces are barely tested. No measured case had a halogen, a precursor or a large ligand, or was on Mo or a silicide.", "In all 26 whole reactions that were checked against tabulated enthalpies (of metal halides, carbonyls and RuO₄), all four methods put the way from the gaseous precursor to the film too far uphill, by a mean 1.6 to 1.9 eV a molecule (47% to 57% of the mean size). Their spread doesn't show this error, and how it's shared among the steps is unknown.", "That check is of clean faces. Among spectators only two values were checked, water's binding among O on Ru and CO's barrier to burning among O on Rh (with 0.44 of a layer, against the measured 0.5), and the mean absolute error was 0.18 eV (20% of the mean size) in rev-vdW-DF2, 0.33 (37%) in r²SCAN+rVV10, 0.18 (21%) in optB88-vdW and 0.27 (30%) in RPBE. These are too few for a pass.", "A lower arrangement may exist. A fragment that is no step's reactant has seldom had such a start.", "Of 161 random states and tops on covered faces, a search twice as long from another seed found one lower by over 0.1 eV for 29 (18%), by 1.12 eV at most, and only a higher one for 25. It found one for 1 of the 2 that had none.", "In 14 random cases with no spin in the narrower cells, VASP's r²SCAN+rVV10 gave the saddles' heights over their two ends within 0.008 eV of this program's on average (1.0% of their mean size), and 0.04 eV at worst."], "outcome": "On the lowest proposed path DFT couldn't converge this step's saddle, so the barrier is only an estimate, which may be too high or too low. The top is no stationary point: DFT relaxed it with its reacting coordinates held where PET-MAD's path was highest, and with springs on any other bond within the adsorbate that was about to part. ", "top_above_the_reactants_eV": {"clean": {"rev-vdW-DF2": 0.0, "r²SCAN+rVV10": 0.0, "optB88-vdW": 0.0, "RPBE": 0.0}}, "top_above_the_free_molecule_eV": {"clean": {"rev-vdW-DF2": -1.81, "r²SCAN+rVV10": -2.07, "optB88-vdW": -1.77, "RPBE": -0.77}}, "top_above_the_products_eV": {"clean": {"rev-vdW-DF2": 0.26, "r²SCAN+rVV10": 0.34, "optB88-vdW": 0.17, "RPBE": 0.28}}, "reaction_energy_eV": {"covered": {"rev-vdW-DF2": -0.03, "r²SCAN+rVV10": -0.09, "optB88-vdW": -0.01, "RPBE": -0.11, "range": "0.10 eV, of values near zero (0.08 eV without RPBE)", "signs": "too near zero to tell"}, "clean": {"rev-vdW-DF2": -0.26, "r²SCAN+rVV10": -0.34, "optB88-vdW": -0.17, "RPBE": -0.28}}, "in_rev-vdW-DF2": {"apart": {"Al(CH3)3*": "C to 1 Ir; Al to a spectator's Cl", "Al(CH3)2*": "it lies clear of the slab; Al to a spectator's Cl (×2)", "CH3*": "C to 1 Ir"}, "at_the_top": {"bonds_to_the_slab_Å": {"C10–Ir(s)": [2.16]}, "own_bonds_Å": {"Al1–C2": 1.95, "Al1–C6": 1.94}, "bader_charge_e": 0.66, "bader_charges_e": {"Al1": 2.24, "C2": -0.75, "C6": -0.75, "C10": -0.17}, "work_function_eV": {"the_layer_alone": 5.58, "with_it": 5.04}, "wavenumbers_cm-1": "70i 18i 42 58 84 135 147 170 205 249 275 287 475 571 585 608 677 710 727 797 826 1185 1189 1213 1386 1391 1393 1396 1397 1402 2928 2935 2938 2997 3005 3022 3037 3046 3068", "to_the_nearest_spectators_Å": ["Al1–Cl(l) 2.21", "H11–Cl(l) 2.58", "H12–Cl(l) 2.71"], "structure_Å": "Al1 0.00 0.00 4.13; C2 -1.59 -0.46 5.14; H3 -1.82 0.38 5.83; H4 -1.41 -1.35 5.77; H5 -2.49 -0.64 4.54; C6 1.83 -0.06 4.79; H7 1.84 0.25 5.84; H8 2.51 0.60 4.22; H9 2.24 -1.08 4.74; C10 -2.15 -1.57 1.89; H11 -2.66 -2.43 2.34; H12 -1.09 -1.59 2.19; H13 -2.60 -0.66 2.29; Ir(s) -2.35 -1.59 -0.27; Cl(l) -0.38 1.21 2.32; Cl(l) -3.35 -4.85 1.82; Cl(l) 0.01 -4.04 1.81"}}, "notes": ["Al(CH3)3* is bound differently on the clean face (Al to 2 Al and 2 Ir; C to 1 Ir), so the two faces' values are of unlike states.", "Al(CH3)2* is bound differently on the clean face (Al to 2 Al and 2 Ir; C to 1 Ir), so the two faces' values are of unlike states.", "The clean face's top is no saddle.", "The two faces' tops are bound in unlike ways, so their difference includes a change of path.", "In RPBE the reactant lies above the free molecule at this structure, so barriers and rates from that state mean little there."], "doubts": ["The barrier to getting through the layer from the gas has no estimate here, and may be what limits this step.", "Some of these results are doubtful; see the notes after them."], "notes_on_the_results": {"doubts": ["On PET-MAD 10 of 56 starts of Al(CH3)3* broke up, so it may split where it reaches the slab, as most of those starts put it in a ready hole in the layer. Its state is only the lowest that stayed whole.", "Al(CH3)3* on the clean face is 0.23 eV higher in rev-vdW-DF2 in the lowest pose found with no bond past the usual limit.", "In rev-vdW-DF2 1 of 4 starts of Al(CH3)3* on the clean face didn't stay as they were. The lowest of those became Al(CH3)2* + CH3*, 0.03 eV below the given state, which may be short-lived."]}, "run_times": ["a search for a fragment's layers with the learned potential PET-MAD (80 atoms): 2,032 s on 16 vCPUs (AMD EPYC).", "anneals by molecular dynamics, and relaxations with a learned potential, and not DFT (72 atoms): 93 s on one shared H100.", "relaxations with a learned potential, and not DFT (72 atoms): 2 s on one shared H100.", "rev-vdW-DF2 relaxation of a slab in our DFT code, 4 runs (72 atoms): 51 to 139 s each on 16 vCPUs (AMD EPYC).", "rev-vdW-DF2 single point on a slab in our DFT code, with a search for lower electronic states, 4 runs (72 to 85 atoms): 19 to 331 s each on 16 vCPUs (AMD EPYC).", "a search for a fragment's poses with the learned potential PET-MAD (77 atoms): 707 s on 16 vCPUs (Intel Xeon).", "a search for a step's saddles with the learned potential PET-MAD, 2 runs (77 to 85 atoms): 745 to 1,999 s each on 16 vCPUs (AMD EPYC, Intel Xeon).", "a search for a fragment's poses among spectators with the learned potential PET-MAD (85 atoms): 507 s on 16 vCPUs (AMD EPYC).", "rev-vdW-DF2 search for a saddle and its ends in our DFT code, with the learned potential PET-MAD choosing the steps (85 atoms): 1,610 s on 16 vCPUs (Intel Xeon).", "r²SCAN+rVV10 single point on a slab in our DFT code, with a search for lower electronic states, 2 runs (72 to 85 atoms): 133 to 961 s each on 16 vCPUs (AMD EPYC, Intel Xeon).", "optB88-vdW single point on a slab in our DFT code, with a search for lower electronic states, 2 runs (72 to 85 atoms): 39 to 43 s each on 16 vCPUs (AMD EPYC).", "RPBE single point on a slab in our DFT code, with a search for lower electronic states, 2 runs (72 to 85 atoms): 35 to 67 s each on 16 vCPUs (AMD EPYC, Intel Xeon).", "rev-vdW-DF2 force constants of an adsorbate by finite differences in our DFT code, 3 runs (85 atoms): 268 to 686 s each on 16 vCPUs (AMD EPYC, Intel Xeon)."]}